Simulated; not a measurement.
{"formula": "Y3Ag4", "space_group": "I4/mmm", "property": "magnetic ground state among collinear orders", "method": {"name": "r²SCAN", "program": "dft", "known_error": "On metals with no moment on V to Ni or in an f shell in our tests, it told rightly whether a magnet has a net moment or is an antiferromagnet in 4 of 7, gave moments to 7 of 18 that have no magnetic order, and made weak magnets' moments several times too large. Its competing phases and elements may have used any of our builds. Put on one zero, their energies agreed within 0.13 meV per atom in nine of ten, but about one magnetic run in fifty ended in another state."}, "notes": ["The moments are spins alone, and a site's is that within a sphere whose radius is about 0.4 of its atom's shortest bond.", "A label such as Y2 counts that element's sites, in the structure's order.", "r²SCAN can give a metal moments that are too large, or that the real one lacks, and can choose the wrong order."], "caution": "Some of these results are doubtful; see the notes after them.", "values": {"magnetic_order": "antiferromagnetic", "kind_of_order_is_decided_in_this_method": false, "net_moment_μB_per_formula_unit": 0.0, "site_moments_μB": {"Y2": [0.26, -0.26]}, "list_of_orders": [{"order": "the ground state's order (spins opposed in all of the Y2–Y2 pairs at 9.21 Å)", "energy_meV_per_magnetic_atom": -5.6}, {"order": "parallel spins", "energy_meV_per_magnetic_atom": 0}, {"order": "parallel spins (0.3 μB on only half of the Y)", "energy_meV_per_magnetic_atom": 21}, {"order": "no moments", "energy_meV_per_magnetic_atom": 96}]}, "structure": {"cell": {"a": 3.733, "c": 23.147}, "sites": [["Y", "2a", 0, 0, 0], ["Y", "4e", 0, 0, 0.301], ["Ag", "4e", 0, 0, 0.1317], ["Ag", "4e", 0, 0, 0.4326]], "relaxed_in": "r²SCAN", "starting_structure": "a calculated one from the Alexandria database"}, "ground_state": {"method": "r²SCAN", "program": "dft", "energy_above_hull_meV_per_atom": 56}, "notes_on_the_results": {"notes": ["By their coarse meshes of k-points, the list's energies can be several meV off.", "The magnetic order is undecided, since the lowest states are too close to rank with confidence. One of them has a net moment of 1.2 μB per formula unit, and the values are for another. Spins are parallel out to 8.35 Å, and opposed in all of the Y2–Y2 pairs at 9.21 Å and in none at 9.81 Å. The spins form (001) layers 2.4 to 9.2 Å apart, two up and two down.", "This is the lowest state found from ten collinear starts. The list's distances and energies, per magnetic atom, are from rougher runs with fewer k-points, on the structure relaxed from parallel spins. With the full k-points, and relaxed only where that promised a gain, this state lies 3.8 meV per magnetic atom below parallel spins. Relaxing this order promised next to no gain, so its structure is the one to which the parallel start relaxed. The atoms that count as magnetic here are 2/3 of the Y."]}}